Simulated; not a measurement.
{"formula": "Hf(SO4)2·4H2O", "space_group": "Fddd", "property": "effective masses", "method": {"name": "r²SCAN+rVV10 without spin–orbit coupling or phonons, as the bare bands' conductivity masses, averaged over each edge's carriers at 300 K", "program": "The DFT code and BoltzTraP2 26.3.1"}, "notes": ["The layers lie in the ab plane.", "A carrier's mass is the harmonic mean over directions.", "The distance to the next band is the least at one k-point, among the states within 0.1 eV of the edge.", "Values are capped at 50 mₑ. A heavier mass is only rough, and the interpolation's noise can make it far too light.", "Coordinates of k are in the reciprocal axes of the conventional cell.", "The remaining notes are on the crystal's structure and ground state.", "The gap in r²SCAN+rVV10 is typically 20 to 30% too narrow, by our tests."], "caution": "Some of these results are doubtful; see the notes after them.", "values": {"electron_mass_mₑ": 6.0, "electron_masses_by_direction_mₑ": {"along a": 3.6, "along b": 5.0, "along c": "over 50"}, "electron_mass_within_layers_mₑ": 4.2, "electron_density_of_states_mass_mₑ": 8.0, "effective_density_of_conduction_states_at_300_K_per_cm3": 5.7e+20, "conduction_bottom_at": "zone-boundary point k = (0, 1, 0)", "distance_to_the_next_conduction_band_eV": 0.0, "hole_mass_mₑ": 6.3, "hole_masses_by_direction_mₑ": {"along c": 5.7, "along b": 6.2, "along a": 7.1}, "hole_mass_within_layers_mₑ": 6.6, "hole_density_of_states_mass_mₑ": 8.6, "effective_density_of_valence_states_at_300_K_per_cm3": 6.3e+20, "valence_top_at": "near k = (0.27, 1, 1)", "distance_to_the_next_valence_band_eV": 0.0}, "structure": {"origin_choice": 2, "cell": {"a": 5.398, "b": 11.646, "c": 25.744}, "sites": [["Hf", "8a", 0.125, 0.125, 0.125], ["H", "32h", 0.0644, 0.2465, 0.9418], ["H", "32h", 0.1168, 0.3562, 0.2751], ["S", "16g", 0.125, 0.125, 0.4315], ["O", "32h", 0.0949, 0.3195, 0.3094], ["O", "32h", 0.0956, 0.0235, 0.8528], ["O", "32h", 0.0967, 0.3564, 0.7135]], "relaxed_in": "r²SCAN+rVV10", "starting_structure": "a measured one from the Crystallography Open Database"}, "ground_state": {"method": "r²SCAN+rVV10", "program": "dft", "energy_above_hull_meV_per_atom": 0, "magnetic_order": "none"}, "notes_on_the_results": {"notes": ["Electrons, whose edge lies at the zone-boundary point k = (0, 1, 0): 3.57 mₑ along a, 4.95 along b and 64 along c, with a harmonic mean of 6.03. Within the layers the mass runs from 3.57 mₑ along a to 4.95 along b, with a harmonic mean of 4.15. Their density-of-states mass, with all bands and valleys, is 7.98 mₑ. Two bands meet at the edge."], "on_the_method": {"known_error": "We have no test on bands as narrow as its electrons' and holes', whose masses depend strongly on the functional, and whose real carriers often hop as small polarons."}}, "run_times": {"this_property": ["r²SCAN+rVV10 single point with band energies, 7 runs (46 atoms, 30 k-points): from 7 s (bands at 1 k-point) to 2.1 min (bands at 320 k-points) on 16 vCPUs, summing to 4.9 min.", "BoltzTraP2, band interpolation and Boltzmann transport (46 atoms, 12 bands, 319 irreducible k-points): 12 s on 4 vCPUs (Intel Xeon).", "Together these used 79 vCPU-minutes."]}}